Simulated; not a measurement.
{"step": "(CH3)2NNH2* → CH3N(CH2)NH2* + H*", "face": "β-Mo₂N(001)", "about": "Part of a network of reactions for the thermal atomic layer deposition of Mo2N on itself. The slab was cut from the crystal at rev-vdW-DF2's lattice (a = 4.244, c = 7.987 Å), and is 10.3 Å thick, with its lowest 67% of atoms held and Mo and N outermost. In rev-vdW-DF2 it had the lowest surface energy of 12 endings with the film's own formula, of 8 low-index faces that aren't polar, each in its smallest cell. In rev-vdW-DF2's tests of this slab with Cl, CO and an adatom, a finer k-mesh than the energies' moved an energy of adsorption by up to 0.03 eV (1.3%), a wider cell (where the site was the same) by 0.01 eV (0.4%), and more held layers by 0.01 eV (0.6%), where the percentages are of those energies' mean size. In rev-vdW-DF2 3.5% of the bulk crystal's phonon modes are imaginary, down to 125i cm⁻¹, so it may distort, though this slab didn't. By that functional's static energies this ending would take up more N wherever the film is stable, so a lone fragment here binds to a face that would probably be partly covered. Vibrations are taken on a rigid slab, so by the reduced mass the stretch of a bond to one of its N, other than H's, can be a quarter or more too low. The film is taken to be this form of the crystal, though it may grow in another, or be amorphous.", "method": "Plane-wave PAW DFT in our DFT code. rev-vdW-DF2 made the structures and vibrations, from starts that learned potentials proposed, and r²SCAN+rVV10, optB88-vdW and RPBE are single points on those structures. optB88-vdW is close kin to rev-vdW-DF2, so their agreement shows little, and RPBE has no dispersion, so it binds large fragments too weakly. A star marks what is adsorbed. Each fragment is alone in its cell on a clean face, where a film that grows is crowded and rough. Energies are electronic, with no zero-point energy unless they say so. The slab is Mo72N36, with its lowest 72 atoms held, in a cell of 1.08 nm² by 27.5 Å, with a dipole correction. Its k-mesh is 2×2 shifted for structures and 3×3 shifted for energies, which are extrapolated from a Gaussian smearing of 0.2 eV. Each energy had a search for lower electronic states. rev-vdW-DF2's also tested for a magnet, and the other methods have spin only where it found one. Wavenumbers are with the slab held still, so by the reduced mass the stretch of a bond to one of its atoms is too low, by up to about half where that atom is much the lighter. Reactants and products are each at their lowest found, and apart, from runs that aren't among those timed here. Free molecules and solids were relaxed in rev-vdW-DF2 too, in cells and meshes of their own, and each method has one cutoff for them and the slab. Atoms count as bonded within 1.22 times the sum of their covalent radii plus 0.1 Å, and hollows of different stacking aren't told apart.", "search": "The learned potential PET-MAD began 18 scans and 40 guesses with the bonds half made, and refined the lowest, which it also tried at 24 other places. Another learned potential climbed from 32 copies of the lowest tops. DFT tried 3 of the lowest paths, and a lower one may exist. Moves between sites and conformers are taken to be faster than the step. One calculator jumped between all these structures, which is the likely cause of any warning on its trajectory's energy.", "known_errors": ["Against 15 barriers of small molecules on Ru, Rh, Ir and NiAl, derived from measurements (three are those of functionals that match molecular beams, one of them RPBE), the mean absolute error was 0.41 eV (46% of the mean size) in rev-vdW-DF2, 0.50 (55%) in r²SCAN+rVV10, 0.35 (39%) in optB88-vdW and 0.16 (18%) in RPBE. On average rev-vdW-DF2 put the 7 from the gas 0.56 eV (77%) too low, the 5 splittings on the surface 0.29 eV (31%) too low and the 3 recombinations 0.28 eV (22%) too high. In rev-vdW-DF2, 29 differences between them of over 0.2 eV (0.87 on average) were 58% off, and 86% had the right sign. So rev-vdW-DF2 missed our pass mark (0.2 eV and 25%, with differences under 50% off and 85% right in sign). RPBE met it. Trends between faces are barely tested. No measured case had a halogen, a precursor or a large ligand, or was on Mo or a silicide.", "A random 162 steps were searched again on PET-MAD alone, about three times as hard and from another seed. In rev-vdW-DF2 its top was over 0.1 eV lower (about 14% of a typical barrier) in 24, and that much higher in 11. Only 10 of the lower ones were converged saddles that lead to the products, and those were at most 0.5 eV lower.", "As a test of the program alone, VASP made r²SCAN+rVV10 single points on the same structures for 1099 steps of smaller fragments without spin. Its barriers differed from our DFT code's by a mean 0.004 eV (0.6% of their mean size), and by at most 0.03."], "outcome": "The top is a saddle that was converged on DFT's forces, with a negative curvature along its mode. DFT relaxations from its two sides gave the structures before and after it. Those could stop at 0.05 eV/Å, so either may be a shelf and no true minimum.", "top_above_the_reactants_eV": {"rev-vdW-DF2": 0.63, "r²SCAN+rVV10": 0.68, "optB88-vdW": 0.72, "RPBE": 0.8, "range": "0.17 eV, 24% of their mean size (0.09 eV without RPBE)"}, "top_above_the_free_molecule_eV": {"rev-vdW-DF2": -1.22, "r²SCAN+rVV10": -1.35, "optB88-vdW": -1.18, "RPBE": 0.27, "range": "1.62 eV, 161% of their mean size (0.17 eV without RPBE)", "signs": "differ, but only by RPBE's"}, "reaction_energy_eV": {"rev-vdW-DF2": -0.49, "r²SCAN+rVV10": -0.49, "optB88-vdW": -0.43, "RPBE": -0.3, "range": "0.19 eV, 44% of their mean size (0.06 eV without RPBE)", "signs": "agree"}, "rates": {"about": "By transition-state theory, at kT/h over the highest in free energy of the top and the two sides, with no tunnelling, diffusion or count of equivalent paths. Where two fragments meet, a constant is per site, and is to be multiplied by both coverages. The adsorbate's atoms vibrate harmonically on a rigid slab, with imaginary modes and those under 50 cm⁻¹ raised to that, which understates the entropy of what is loosely bound.", "°C": [200, 300, 400], "forward": {"rev-vdW-DF2_zero_point_change_to_the_top_eV": -0.16, "rev-vdW-DF2_prefactor_over_the_top_at_300_°C_per_s": "1.7e+12", "log10_rate_constant_per_s": {"rev-vdW-DF2": [7.2, 8.1, 8.8], "r²SCAN+rVV10": [6.7, 7.7, 8.4], "optB88-vdW": [6.3, 7.3, 8.1], "RPBE": [5.4, 6.6, 7.5], "range": [1.8, 1.5, 1.3], "range_without_RPBE": [0.9, 0.8, 0.7]}}, "backward": {"rev-vdW-DF2_zero_point_change_to_the_top_eV": 0.03, "rev-vdW-DF2_prefactor_over_the_top_at_300_°C_per_s": "5.9e+12", "log10_rate_constant_per_s": {"rev-vdW-DF2": [0.5, 2.6, 4.2], "r²SCAN+rVV10": [0.0, 2.2, 3.8], "optB88-vdW": [0.2, 2.4, 4.0], "RPBE": [0.7, 2.8, 4.3], "range": [0.7, 0.6, 0.5], "range_without_RPBE": [0.5, 0.4, 0.4]}}, "from_the_gas": {"about": "Of an ideal gas that is trapped at every collision, and then either leaves or takes this step, on 15 sites a nm².", "collisions_per_site_and_s_at_10_Pa": [10000.0, 9500.0, 8700.0], "log10_chance_per_collision": {"rev-vdW-DF2": [0.0, 0.0, 0.0], "r²SCAN+rVV10": [0.0, 0.0, 0.0], "optB88-vdW": [0.0, 0.0, 0.0], "RPBE": [-7.9, -7.5, -7.1], "range": [7.9, 7.5, 7.1], "range_without_RPBE": [0.0, 0.0, 0.0]}}}, "in_rev-vdW-DF2": {"apart": {"(CH3)2NNH2*": "N to 1 Mo (×2)", "CH3N(CH2)NH2*": "C to 1 Mo; N to 1 Mo (×2)", "H*": "H to 4 Mo"}, "along_the_path": {"before": {"eV_against_the_top_on_the_structures_mesh": -0.63, "parting_C1–H4_Å": 1.1, "bonded": "N to 1 Mo (×2)"}, "top": {"eV_against_the_top_on_the_structures_mesh": 0.0, "parting_C1–H4_Å": 1.46, "bonded": "C to 1 Mo; H to 2 Mo; N to 1 Mo (×2)"}, "after": {"eV_against_the_top_on_the_structures_mesh": -0.71, "parting_C1–H4_Å": 2.43, "bonded": "C to 1 Mo; H to 4 Mo; N to 1 Mo (×2)"}}, "at_the_top": {"bonds_to_the_slab_Å": {"C1–Mo(s)": [2.44], "H4–Mo(s)": [1.85, 2.06], "N5–Mo(s)": [2.32], "N10–Mo(s)": [2.31]}, "own_bonds_Å": {"C1–N5": 1.49, "N5–C6": 1.48, "N5–N10": 1.49}, "bader_charge_e": -0.3, "bader_charges_e": {"C1": 0.06, "N5": -0.69, "C6": 0.29, "N10": -0.72}, "work_function_eV": {"clean": 4.15, "with_it": 3.11}, "d_band_centre_of_the_bonded_atoms_when_clean_eV": -0.3, "largest_move_of_a_slab_atom_Å": 0.14, "wavenumbers_cm-1": "928i 118 135 179 215 278 300 348 418 471 527 551 715 751 832 905 1015 1060 1081 1120 1146 1193 1281 1380 1397 1425 1431 1482 1541 2892 2899 2984 2990 3037 3250 3345", "structure_Å": "C1 0.00 0.00 1.96; H2 -1.07 -0.16 2.16; H3 0.58 -0.45 2.79; H4 0.92 -0.32 0.88; N5 0.21 1.47 1.89; C6 -0.41 2.16 3.05; H7 0.01 1.80 4.00; H8 -0.24 3.25 2.94; H9 -1.49 1.97 3.01; N10 1.66 1.78 1.86; H11 1.75 2.75 2.17; H12 2.15 1.17 2.54; Mo(s) -0.42 -0.90 -0.27; Mo(s) 2.49 -0.99 -0.28; Mo(s) -0.50 2.01 -0.25; Mo(s) 2.44 1.95 -0.31"}}, "notes": ["No barrier was sought between the gas and its adsorbed state."], "run_times": ["a search for a fragment's poses with the learned potential PET-MAD (120 atoms): 803 s on 16 vCPUs (AMD EPYC).", "a search for a step's saddles with the learned potential PET-MAD (120 atoms): 1,538 s on 16 vCPUs (AMD EPYC).", "rev-vdW-DF2 search for a saddle and its ends in our DFT code, with the learned potential PET-MAD choosing the steps, 2 runs (120 atoms): 606 to 999 s each on 16 vCPUs (AMD EPYC).", "rev-vdW-DF2 relaxation of a slab in our DFT code (108 atoms): 56 s on 16 vCPUs (AMD EPYC).", "rev-vdW-DF2 single point on a slab in our DFT code, with a search for lower electronic states, 3 runs (108 to 120 atoms): 31 to 1,487 s each on 16 vCPUs (AMD EPYC, Intel Xeon).", "r²SCAN+rVV10 single point on a slab in our DFT code, with a search for lower electronic states, 2 runs (108 to 120 atoms): 227 to 254 s each on 16 vCPUs (AMD EPYC).", "optB88-vdW single point on a slab in our DFT code, with a search for lower electronic states, 2 runs (108 to 120 atoms): 73 to 95 s each on 16 vCPUs (AMD EPYC, Intel Xeon).", "RPBE single point on a slab in our DFT code, with a search for lower electronic states, 2 runs (108 to 120 atoms): 73 to 122 s each on 16 vCPUs (AMD EPYC, Intel Xeon).", "searches for saddles and their ends with a learned potential, and not DFT (120 atoms): 27 s on one shared H100.", "rev-vdW-DF2 force constants of an adsorbate by finite differences in our DFT code, 2 runs (120 atoms): 757 to 2,458 s each on 16 vCPUs (AMD EPYC, Intel Xeon)."]}